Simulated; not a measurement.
{"material": "amorphous Al₆₄Zr₂₇Si₉ oxide", "family": "amorphous high-κ oxides", "design": {"base": "Al", "second": "Si", "second_percent": 9, "third": "Zr", "third_percent": 27, "fourth": null, "fourth_percent": 0, "nitrogen": 0}, "nominal_atomic_percent": {"Al": 23.88, "O": 62.69, "Si": 3.36, "Zr": 10.07}, "method": "One cell of this glass, which learned potentials quenched from the melt and DFT then relaxed. One cell's values scatter about the glass's. Springs kept the hot anions from pairing. So fast a quench leaves more disorder than a real glass has, and the composition may really crystallise or unmix. VASP then calculated the cells in r²SCAN+rVV10 at one k-point, without spin. A cell counts as relaxed if no force is over 0.15 eV/Å. A learned potential proposes how the ions follow a strain or a field, and directions in which it slides are pinned. That can leave one cell's modulus a fifth too high. The moduli are Voigt's averages, an upper bound. Neighbours are counted within 1.32 times the cation's usual distance to its three nearest anions, and their means are over the cations. The mean bond length averages each kind of bond's median. The formation energy is from the elements' crystals and molecules, whose runs had their own cutoff and k-meshes, with no correction. The electrons' responses are plain r²SCAN's. The spectrum is of independent electrons on a finer mesh, with the empty bands raised by HSE06's shift. Tauc's line is fitted where α is 30,000 to 200,000 per cm, and no gap is given where it ends well below the cells' lowest transitions. The index is at 633 nm, from ε∞ in a finite field, with that spectrum's dispersion.", "check_against_measurements": {"summary": "Against measurements on dense films and bulk glasses of oxides and oxynitrides, this method's mean error, and its root-mean-square error in a change, were: density 1% low and 5% (45 cases); Young's modulus 18% low and 21% (29 cases); index 1% high and 3% (34 cases); dielectric constant κ 3% low and 37% (76 cases); Tauc gap 13% low and 23% (31 cases, and 1 with no value). Over amorphous materials of all sorts, they were 1% high and 2% for 50 bond lengths, and 1% high and 13% for 53 coordination numbers. No formation energy or thermal conductivity was compared.", "properties": {"density": {"bar": "met", "least_change_taken_as_resolved": "12%"}, "Young's modulus": {"bar": "missed, with an error in a change of 21% (23% among films), against a bar of 11% and 64% for predicting no change", "least_change_taken_as_resolved": "26%"}, "refractive index": {"bar": "missed, with an error in a change of 4.1% among films, against a bar of 3.5% and 19% for predicting no change", "least_change_taken_as_resolved": "7%"}, "dielectric constant κ": {"bar": "missed, with an error in a change of 37% (45% among films), against a bar of 15% and 90% for predicting no change", "least_change_taken_as_resolved": "57%"}, "Tauc gap": {"bar": "missed, with an error in a change of 23%, against a bar of 9% and 39% for predicting no change", "least_change_taken_as_resolved": "26%"}, "mean bond length": {"bar": "missed, with an error in a change of 2.7% among films, against a bar of 2% and 22% for predicting no change", "least_change_taken_as_resolved": "4%"}, "mean coordination number": {"bar": "missed, with an error in a change of 13% (15% among films), against a bar of 10% and 69% for predicting no change", "least_change_taken_as_resolved": "17%"}}}, "atoms_in_the_cell": {"Al": 24, "O": 64, "Si": 4, "Zr": 10}, "density_g_per_cm3": 3.826, "youngs_modulus_gpa": 151.47, "mean_coordination": 5.053, "mean_bond_length_angstrom": 1.906, "formation_energy_ev_per_atom": -3.302, "bulk_modulus_gpa": 124.431, "shear_modulus_gpa": 58.387, "failures": [], "structure_from_the_learned_potential": {"cubic_cell_side_angstrom": 10.548, "positions_angstrom": {"Al": [[3.173, 7.691, 4.663], [5.981, 4.982, 5.6], [8.422, 9.077, 7.83], [0.031, 0.991, 0.116], [0.45, 9.984, 8.362], [0.999, 5.605, 8.668], [5.492, 8.938, 3.186], [0.486, 5.63, 1.419], [3.534, 10.255, 7.514], [0.528, 9.212, 5.648], [4.886, 1.571, 2.251], [10.031, 1.332, 3.539], [8.187, 7.074, 5.7], [0.952, 2.541, 8.475], [5.756, 8.146, 6.276], [8.384, 7.322, 2.304], [2.999, 7.764, 1.691], [8.799, 4.124, 8.979], [8.509, 4.981, 3.672], [0.043, 3.519, 5.227], [5.584, 0.622, 5.241], [1.761, 10.147, 3.398], [7.429, 2.346, 4.257], [2.854, 10.168, 0.312]], "O": [[2.3, 6.177, 4.469], [7.629, 8.639, 6.308], [0.362, 1.052, 1.947], [10.279, 7.633, 5.306], [4.917, 5.358, 4.278], [9.139, 6.058, 6.83], [5.581, 10.445, 2.343], [2.075, 8.993, 4.721], [6.514, 6.53, 6.173], [9.402, 8.845, 1.978], [10.429, 1.108, 8.736], [4.07, 0.793, 6.191], [3.898, 3.128, 2.405], [7.845, 0.171, 8.164], [4.843, 4.448, 6.915], [0.273, 10.524, 4.386], [5.531, 9.373, 4.897], [3.676, 10.371, 9.253], [9.966, 5.05, 4.632], [0.004, 4.091, 8.719], [2.178, 9.45, 1.877], [1.329, 7.165, 1.66], [9.411, 5.777, 2.119], [9.198, 2.356, 4.893], [3.942, 6.063, 1.521], [9.875, 9.921, 6.837], [0.967, 4.711, 6.248], [8.395, 7.334, 0.382], [2.653, 4.997, 8.427], [8.292, 0.889, 3.164], [0.882, 2.614, 3.912], [3.751, 8.516, 0.285], [0.464, 2.245, 6.548], [5.673, 1.845, 3.923], [3.47, 1.118, 1.066], [0.345, 6.228, 10.205], [1.073, 9.98, 10.198], [4.989, 9.146, 7.563], [7.166, 8.117, 8.783], [4.026, 7.996, 3.155], [2.616, 2.301, 7.861], [5.815, 6.825, 10.315], [8.109, 3.465, 2.699], [8.856, 0.594, 0.297], [4.008, 7.289, 6.133], [6.358, 2.157, 1.177], [6.451, 4.921, 1.389], [8.219, 3.332, 10.525], [7.768, 5.483, 9.075], [7.167, 1.21, 5.767], [6.45, 10.261, 10.441], [5.565, 2.009, 8.762], [1.216, 2.331, 10.419], [7.296, 4.091, 4.895], [3.041, 3.662, 5.143], [8.258, 2.747, 8.04], [4.663, 4.365, 10.175], [1.129, 6.759, 7.28], [1.582, 4.391, 1.919], [7.978, 6.673, 3.95], [9.835, 8.717, 8.98], [1.805, 9.879, 7.194], [6.901, 8.349, 2.333], [2.802, 0.992, 3.674]], "Si": [[0.023, 6.141, 6.045], [7.281, 3.503, 1.309], [5.149, 5.522, 0.582], [7.414, 6.846, 9.752]], "Zr": [[2.373, 1.889, 5.492], [7.258, 1.489, 9.562], [5.282, 8.977, 9.572], [10.448, 8.224, 0.357], [4.216, 3.395, 8.512], [7.659, 10.244, 1.71], [1.994, 2.391, 1.848], [2.961, 5.446, 6.416], [8.947, 1.329, 6.79], [3.404, 4.85, 3.261]]}}, "structure_relaxed_by_dft": {"cubic_cell_side_angstrom": 10.538, "positions_angstrom": {"Al": [[3.168, 7.69, 4.668], [5.975, 4.986, 5.595], [8.416, 9.067, 7.823], [0.023, 0.983, 0.112], [0.457, 9.97, 8.353], [0.996, 5.596, 8.655], [5.476, 8.921, 3.176], [0.479, 5.62, 1.412], [3.543, 10.259, 7.509], [0.524, 9.207, 5.637], [4.876, 1.574, 2.248], [10.015, 1.337, 3.535], [8.19, 7.073, 5.692], [0.953, 2.534, 8.476], [5.762, 8.147, 6.272], [8.37, 7.316, 2.299], [2.992, 7.751, 1.687], [8.792, 4.123, 8.963], [8.508, 4.979, 3.662], [0.051, 3.514, 5.224], [5.58, 0.622, 5.222], [1.753, 10.14, 3.39], [7.423, 2.347, 4.254], [2.855, 10.154, 0.313]], "O": [[2.277, 6.182, 4.493], [7.634, 8.641, 6.295], [0.358, 1.042, 1.945], [10.264, 7.629, 5.3], [4.895, 5.364, 4.284], [9.138, 6.043, 6.819], [5.566, 10.434, 2.342], [2.066, 8.988, 4.715], [6.514, 6.532, 6.165], [9.389, 8.839, 1.979], [10.417, 1.101, 8.73], [4.075, 0.797, 6.179], [3.883, 3.131, 2.413], [7.846, 0.171, 8.158], [4.846, 4.446, 6.909], [0.27, 10.521, 4.383], [5.529, 9.363, 4.886], [3.67, 10.352, 9.246], [9.97, 5.048, 4.622], [0.007, 4.082, 8.713], [2.168, 9.435, 1.874], [1.327, 7.147, 1.661], [9.396, 5.768, 2.111], [9.189, 2.362, 4.894], [3.93, 6.053, 1.523], [9.876, 9.912, 6.83], [0.97, 4.699, 6.255], [8.386, 7.328, 0.378], [2.652, 4.985, 8.429], [8.278, 0.897, 3.167], [0.88, 2.606, 3.904], [3.756, 8.507, 0.293], [0.462, 2.236, 6.546], [5.672, 1.852, 3.91], [3.472, 1.118, 1.061], [0.342, 6.224, 10.189], [1.073, 9.968, 10.186], [4.993, 9.153, 7.548], [7.159, 8.114, 8.768], [4.011, 7.979, 3.156], [2.612, 2.287, 7.851], [5.806, 6.815, 10.309], [8.123, 3.457, 2.695], [8.844, 0.599, 0.304], [4.012, 7.286, 6.133], [6.348, 2.159, 1.174], [6.447, 4.919, 1.407], [8.212, 3.336, 10.512], [7.752, 5.474, 9.062], [7.159, 1.208, 5.758], [6.447, 10.258, 10.435], [5.55, 1.98, 8.743], [1.21, 2.329, 10.409], [7.286, 4.097, 4.879], [3.033, 3.657, 5.149], [8.255, 2.747, 8.026], [4.676, 4.352, 10.166], [1.145, 6.755, 7.267], [1.576, 4.387, 1.925], [7.978, 6.671, 3.945], [9.826, 8.709, 8.969], [1.813, 9.886, 7.184], [6.884, 8.334, 2.322], [2.805, 0.985, 3.672]], "Si": [[0.036, 6.131, 6.025], [7.28, 3.5, 1.312], [5.145, 5.515, 0.591], [7.402, 6.84, 9.74]], "Zr": [[2.368, 1.878, 5.496], [7.252, 1.49, 9.556], [5.278, 8.967, 9.562], [10.435, 8.221, 0.359], [4.218, 3.382, 8.504], [7.637, 10.237, 1.712], [1.988, 2.388, 1.838], [2.968, 5.452, 6.422], [8.944, 1.325, 6.781], [3.37, 4.847, 3.276]]}}, "run_times": ["melt and quench on the learned potential PET-MAD-S 1.6 (with VASP's single points, to correct its pressure), 6 runs (99 to 102 atoms): 3,055 to 7,072 s each on 4 vCPUs (AMD EPYC, Intel Xeon).", "r²SCAN+rVV10 relaxation in VASP, 6 runs (99 to 102 atoms): 198 to 632 s each on 16 vCPUs (AMD EPYC, Intel Xeon).", "r²SCAN response to a field in VASP, 4 runs (99 to 102 atoms): 612 to 1,615 s each on 16 vCPUs (AMD EPYC, Intel Xeon).", "r²SCAN+rVV10 force constants in VASP, 4 runs (99 to 102 atoms): 602 to 703 s each on 16 vCPUs (AMD EPYC).", "r²SCAN+rVV10 elastic constants in VASP, 6 runs (99 to 102 atoms): 716 to 1,384 s each on 16 vCPUs (AMD EPYC).", "HSE06 levels in VASP, 4 runs (99 to 102 atoms): 139 to 316 s each on 16 vCPUs (AMD EPYC).", "r²SCAN optical spectrum in VASP, 4 runs (99 to 102 atoms): 495 to 837 s each on 16 vCPUs (AMD EPYC)."]}